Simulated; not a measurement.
{"material": "monolayer ZrNCl on Pt₃Sn(111)", "family": "contacts to monolayer semiconductors", "design": {"channel": "ZrNCl", "contact": "Pt3Sn", "face": null}, "system": "monolayer ZrNCl on Pt₃Sn(111)", "channel": "ZrNCl", "contact": "Pt₃Sn", "contact_structure": "L1₂", "contact_face": "(111)", "method": "One unstrained sheet on a slab of the contact, relaxed in r²SCAN+rVV10 by our DFT code, with 0.1 eV of Gaussian smearing, from a structure that the learned potential PET-MAD had chosen and relaxed. The free sheet's HSE06 band edges, with spin–orbit shifts from r²SCAN in VASP, are placed by the electrostatic potential at the sheet's innermost atoms. The values are the cells' weighted mean.", "check_against_measurements": {"summary": "Against published spectra of 18 monolayers on clean conductors (such as those of Bruix et al.), hole barriers were 0.20 eV off (root mean square, and 0.64 at worst), and the change from one channel to another 0.13 eV off, while three monolayer transistors' electron barriers (Xing et al. and Liu et al.) were 0.16 to 0.63 eV under the calculated ones. The change from one contact to another is much less sure: in those spectra it was 0.23 eV off, no better than predicting no change (0.20), and in devices, mostly of thicker flakes that were calculated as one sheet, it was 0.34 eV off against 0.42, a gain that rests on one laboratory's series, with only 5 of 14 large calculated changes measured at half their size or more. One more measured contact gave no result, as its relaxation didn't settle. A later comparison, with one spectrum each of MoSSe, WSSe, PtTe₂, phosphorene, arsenene and PbI₂ (such as that of Sakano et al.), was worse: their hole barriers were 0.38 eV off (0.73 for phosphorene), and a change of channel 0.41 eV, against 0.73 for predicting none. Beyond those, only the dichalcogenides of Mo and W, PtSe₂, InSe and GaSe were compared. The other properties, the metallic compounds and most of the other contacts weren't.", "properties": {"electron barrier": {"bar": "missed, with an error of 0.23 eV in a change of contact in spectra, against 0.20 for predicting no change, though it met the bar in devices and, over all the spectra, for a change of channel", "least_change_taken_as_resolved": "0.45 eV"}, "hole barrier": {"bar": "missed, with an error of 0.23 eV in a change of contact in spectra, against 0.20 for predicting no change, though it met the bar in devices and, over all the spectra, for a change of channel", "least_change_taken_as_resolved": "0.45 eV"}}, "failed": {"a barrier's change between two contacts, against spectra": "an error in a change of 0.23 eV, against a bar of 0.40 and 0.20 for predicting no change, though it beat that against devices"}}, "limits": "This is an ideal, clean and static contact to an undoped sheet, unlike a metal that is evaporated straight onto one. The free sheet's edges are moved rigidly, which leaves out the contact's screening of the gap and the mixing of their states. Barriers read from transistors can be far lower. Only pure Fe, Co and Ni have spin, and no charge density wave is looked for, though a contact's free top layer can relax into one. The sheet can shift one thin slab's work function by up to about 0.3 eV.", "definitions": "The electron barrier is the sheet's conduction edge less the Fermi level, and the hole barrier the Fermi level less its valence edge. The spacing is between the two facing planes of atoms. The work of separation parts the two without letting either relax.", "free_sheet": {"structure": "β", "lattice_A": [3.604, 3.604], "ionisation_energy_eV": 7.379, "electron_affinity_eV": 4.498}, "values": {"electron_barrier_eV": 0.385, "hole_barrier_eV": 2.497, "work_function_of_slab_underside_eV": 5.165, "vacuum_level_change_on_adding_sheet_eV": -0.263, "rigid_work_of_separation_J_per_m2": 0.325, "spacing_between_outer_planes_A": 3.5}, "cells": [{"contact_thickness": "4 planes", "contact_strains": [-0.0292, -0.0292], "area_A2": 78.73, "weight": 0.5, "values": {"electron_barrier_eV": 0.388, "hole_barrier_eV": 2.493, "work_function_of_slab_underside_eV": 5.166, "vacuum_level_change_on_adding_sheet_eV": -0.261, "rigid_work_of_separation_J_per_m2": 0.324, "spacing_between_outer_planes_A": 3.493}, "largest_force_eV_per_A": 0.039, "structure_from_learned_potential": {"cell_A": [[-1.802, 9.363, 0.0], [-7.207, -6.242, 0.0], [0.0, 0.0, 31.361]], "symbols": ["Zr", "Zr", "N", "N", "Cl", "Cl", "Zr", "Zr", "N", "N", "Cl", "Cl", "Zr", "Zr", "N", "N", "Cl", "Cl", "Zr", "Zr", "N", "N", "Cl", "Cl", "Zr", "Zr", "N", "N", "Cl", "Cl", "Zr", "Zr", "N", "N", "Cl", "Cl", "Zr", "Zr", "N", "N", "Cl", "Cl", "Pt", "Pt", "Pt", "Pt", "Pt", "Pt", "Pt", "Pt", "Pt", "Sn", "Sn", "Sn", "Pt", "Pt", "Pt", "Pt", "Pt", "Pt", "Pt", "Pt", "Pt", "Sn", "Sn", "Sn", "Pt", "Pt", "Pt", "Pt", "Pt", "Pt", "Pt", "Pt", "Pt", "Sn", "Sn", "Sn", "Pt", "Pt", "Pt", "Pt", "Pt", "Pt", "Pt", "Pt", "Pt", "Sn", "Sn", "Sn"], "positions_A": [[-7.991, 2.618, 22.559], [-6.19, 3.655, 19.942], [-7.991, 2.617, 20.38], [-6.188, 3.654, 22.101], [-7.993, 4.694, 24.361], [-7.997, 4.697, 18.11], [-9.792, 5.736, 22.559], [-7.987, 6.772, 19.946], [-9.792, 5.739, 20.38], [-7.988, 6.773, 22.103], [-9.795, 7.815, 24.361], [-9.796, 7.816, 18.104], [-6.186, 5.735, 22.56], [-4.385, 6.775, 19.942], [-6.186, 5.734, 20.38], [-4.385, 6.774, 22.1], [-6.19, 7.815, 24.361], [-6.191, 7.817, 18.116], [-7.991, 8.856, 22.559], [-6.191, 9.894, 19.942], [-7.995, 8.853, 20.38], [-6.191, 9.894, 22.1], [-7.993, 10.936, 24.361], [-7.99, 10.931, 18.11], [-2.584, 5.736, 22.559], [-0.786, 6.782, 19.946], [-2.582, 5.732, 20.38], [-0.784, 6.778, 22.103], [-2.588, 7.816, 24.361], [-2.586, 7.816, 18.118], [-4.387, 8.857, 22.558], [-2.588, 9.898, 19.942], [-4.387, 8.856, 20.38], [-2.586, 9.898, 22.1], [-4.39, 10.935, 24.361], [-4.385, 10.937, 18.115], [-6.19, 11.976, 22.559], [-4.393, 13.014, 19.946], [-6.191, 11.974, 20.38], [-4.389, 13.015, 22.103], [-6.192, 14.057, 24.362], [-6.187, 14.062, 18.11], [0.009, -0.006, 14.436], [-3.592, 4.155, 14.444], [-5.402, -1.047, 14.444], [-2.702, 6.76, 14.447], [-4.504, 1.561, 14.438], [-6.309, -3.637, 14.444], [-7.21, 1.027, 14.445], [-1.8, 2.075, 14.448], [-3.606, -3.131, 14.44], [-2.702, -0.526, 14.864], [-6.305, 3.635, 14.871], [-0.9, 4.676, 14.899], [-6.006, 2.081, 12.127], [-0.601, 3.121, 12.127], [-2.402, -2.081, 12.127], [-6.907, -0.52, 12.127], [-1.502, 0.52, 12.127], [-5.105, 4.681, 12.127], [-4.204, 0.0, 12.127], [-7.808, 4.161, 12.127], [-2.402, 5.201, 12.127], [-8.709, 1.56, 12.146], [-3.303, 2.601, 12.146], [-5.105, -2.601, 12.146], [-3.003, 1.04, 9.778], [-6.607, 5.201, 9.778], [-8.408, 0.0, 9.778], [-3.904, -1.56, 9.778], [-7.508, 2.601, 9.778], [-2.102, 3.641, 9.778], [-3.003, 8.322, 9.778], [-4.805, 3.121, 9.778], [-6.607, -2.081, 9.778], [-5.706, 0.52, 9.762], [-7.508, -4.681, 9.762], [-3.904, 5.722, 9.762], [-1.802, 9.363, 7.462], [-3.604, 4.161, 7.462], [-5.406, -1.04, 7.462], [-2.703, 6.762, 7.462], [-4.505, 1.56, 7.462], [-6.306, -3.641, 7.462], [-7.207, 1.04, 7.462], [-1.802, 2.081, 7.462], [-3.604, -3.121, 7.462], [-2.703, -0.52, 7.0], [-6.306, 3.641, 7.0], [-0.901, 4.681, 7.0]]}, "structure_after_dft": {"cell_A": [[-1.802, 9.363, 0.0], [-7.207, -6.242, 0.0], [0.0, 0.0, 31.361]], "symbols": ["Zr", "Zr", "N", "N", "Cl", "Cl", "Zr", "Zr", "N", "N", "Cl", "Cl", "Zr", "Zr", "N", "N", "Cl", "Cl", "Zr", "Zr", "N", "N", "Cl", "Cl", "Zr", "Zr", "N", "N", "Cl", "Cl", "Zr", "Zr", "N", "N", "Cl", "Cl", "Zr", "Zr", "N", "N", "Cl", "Cl", "Pt", "Pt", "Pt", "Pt", "Pt", "Pt", "Pt", "Pt", "Pt", "Sn", "Sn", "Sn", "Pt", "Pt", "Pt", "Pt", "Pt", "Pt", "Pt", "Pt", "Pt", "Sn", "Sn", "Sn", "Pt", "Pt", "Pt", "Pt", "Pt", "Pt", "Pt", "Pt", "Pt", "Sn", "Sn", "Sn", "Pt", "Pt", "Pt", "Pt", "Pt", "Pt", "Pt", "Pt", "Pt", "Sn", "Sn", "Sn"], "positions_A": [[-7.992, 2.617, 22.52], [-6.189, 3.655, 19.894], [-7.99, 2.618, 20.351], [-6.189, 3.655, 22.065], [-7.991, 4.696, 24.324], [-7.997, 4.697, 18.09], [-9.793, 5.736, 22.519], [-7.986, 6.773, 19.9], [-9.792, 5.74, 20.35], [-7.988, 6.775, 22.066], [-9.793, 7.816, 24.322], [-9.794, 7.816, 18.09], [-6.187, 5.735, 22.52], [-4.385, 6.776, 19.896], [-6.187, 5.734, 20.351], [-4.386, 6.775, 22.065], [-6.189, 7.816, 24.323], [-6.188, 7.819, 18.101], [-7.992, 8.856, 22.518], [-6.19, 9.894, 19.896], [-7.996, 8.855, 20.35], [-6.192, 9.895, 22.064], [-7.992, 10.937, 24.324], [-7.99, 10.931, 18.088], [-2.585, 5.735, 22.519], [-0.786, 6.782, 19.899], [-2.583, 5.732, 20.351], [-0.785, 6.779, 22.065], [-2.586, 7.817, 24.323], [-2.588, 7.815, 18.101], [-4.388, 8.856, 22.52], [-2.588, 9.898, 19.896], [-4.388, 8.856, 20.355], [-2.586, 9.899, 22.065], [-4.389, 10.936, 24.323], [-4.384, 10.935, 18.099], [-6.191, 11.976, 22.52], [-4.393, 13.013, 19.899], [-6.192, 11.976, 20.351], [-4.39, 13.015, 22.066], [-6.189, 14.057, 24.324], [-6.185, 14.062, 18.088], [-0.005, -0.004, 14.529], [-3.607, 4.155, 14.532], [-5.414, -1.045, 14.529], [-2.695, 6.756, 14.53], [-4.496, 1.557, 14.529], [-6.3, -3.64, 14.531], [-7.21, 1.046, 14.532], [-1.8, 2.091, 14.531], [-3.605, -3.115, 14.529], [-2.702, -0.52, 14.802], [-6.306, 3.641, 14.804], [-0.901, 4.682, 14.833], [-6.006, 2.081, 12.158], [-0.601, 3.121, 12.158], [-2.402, -2.081, 12.158], [-6.907, -0.52, 12.158], [-1.502, 0.52, 12.158], [-5.105, 4.681, 12.158], [-4.204, 0.0, 12.158], [-7.808, 4.161, 12.158], [-2.402, 5.201, 12.158], [-8.709, 1.56, 12.255], [-3.303, 2.601, 12.255], [-5.105, -2.601, 12.255], [-3.003, 1.04, 9.822], [-6.607, 5.201, 9.822], [-8.408, 0.0, 9.822], [-3.904, -1.56, 9.822], [-7.508, 2.601, 9.822], [-2.102, 3.641, 9.822], [-3.003, 8.322, 9.822], [-4.805, 3.121, 9.822], [-6.607, -2.081, 9.822], [-5.706, 0.52, 9.734], [-7.508, -4.681, 9.734], [-3.904, 5.722, 9.734], [-1.802, 9.363, 7.462], [-3.604, 4.161, 7.462], [-5.406, -1.04, 7.462], [-2.703, 6.762, 7.462], [-4.505, 1.56, 7.462], [-6.306, -3.641, 7.462], [-7.207, 1.04, 7.462], [-1.802, 2.081, 7.462], [-3.604, -3.121, 7.462], [-2.703, -0.52, 7.124], [-6.306, 3.641, 7.124], [-0.901, 4.681, 7.124]]}}, {"contact_thickness": "5 planes", "contact_strains": [-0.0292, -0.0292], "area_A2": 78.73, "weight": 0.5, "values": {"electron_barrier_eV": 0.381, "hole_barrier_eV": 2.5, "work_function_of_slab_underside_eV": 5.164, "vacuum_level_change_on_adding_sheet_eV": -0.265, "rigid_work_of_separation_J_per_m2": 0.326, "spacing_between_outer_planes_A": 3.508}, "largest_force_eV_per_A": 0.019, "structure_from_learned_potential": {"cell_A": [[-1.802, 9.363, 0.0], [-7.207, -6.242, 0.0], [0.0, 0.0, 33.742]], "symbols": ["Zr", "Zr", "N", "N", "Cl", "Cl", "Zr", "Zr", "N", "N", "Cl", "Cl", "Zr", "Zr", "N", "N", "Cl", "Cl", "Zr", "Zr", "N", "N", "Cl", "Cl", "Zr", "Zr", "N", "N", "Cl", "Cl", "Zr", "Zr", "N", "N", "Cl", "Cl", "Zr", "Zr", "N", "N", "Cl", "Cl", "Pt", "Pt", "Pt", "Pt", "Pt", "Pt", "Pt", "Pt", "Pt", "Sn", "Sn", "Sn", "Pt", "Pt", "Pt", "Pt", "Pt", "Pt", "Pt", "Pt", "Pt", "Sn", "Sn", "Sn", "Pt", "Pt", "Pt", "Pt", "Pt", "Pt", "Pt", "Pt", "Pt", "Sn", "Sn", "Sn", "Pt", "Pt", "Pt", "Pt", "Pt", "Pt", "Pt", "Pt", "Pt", "Sn", "Sn", "Sn", "Pt", "Pt", "Pt", "Pt", "Pt", "Pt", "Pt", "Pt", "Pt", "Sn", "Sn", "Sn"], "positions_A": [[-7.991, 2.618, 24.94], [-6.19, 3.655, 22.324], [-7.992, 2.617, 22.762], [-6.189, 3.654, 24.482], [-7.994, 4.694, 26.742], [-7.996, 4.697, 20.49], [-9.793, 5.737, 24.939], [-7.987, 6.772, 22.326], [-9.792, 5.739, 22.76], [-7.989, 6.774, 24.482], [-9.796, 7.815, 26.741], [-9.796, 7.816, 20.481], [-6.186, 5.736, 24.941], [-4.385, 6.775, 22.323], [-6.186, 5.734, 22.762], [-4.385, 6.774, 24.481], [-6.191, 7.815, 26.741], [-6.19, 7.817, 20.496], [-7.992, 8.856, 24.939], [-6.192, 9.894, 22.323], [-7.996, 8.853, 22.76], [-6.191, 9.894, 24.481], [-7.994, 10.936, 26.742], [-7.991, 10.932, 20.49], [-2.584, 5.735, 24.94], [-0.786, 6.782, 22.326], [-2.582, 5.732, 22.76], [-0.784, 6.777, 24.482], [-2.588, 7.816, 26.741], [-2.587, 7.817, 20.498], [-4.387, 8.857, 24.939], [-2.588, 9.899, 22.323], [-4.388, 8.856, 22.762], [-2.586, 9.898, 24.481], [-4.391, 10.935, 26.741], [-4.386, 10.936, 20.496], [-6.19, 11.976, 24.941], [-4.394, 13.014, 22.326], [-6.191, 11.974, 22.762], [-4.389, 13.015, 24.482], [-6.192, 14.057, 26.742], [-6.187, 14.062, 20.49], [0.011, -0.004, 16.824], [-3.591, 4.158, 16.832], [-5.399, -1.045, 16.831], [-2.705, 6.762, 16.835], [-4.507, 1.562, 16.826], [-6.312, -3.636, 16.831], [-7.209, 1.025, 16.832], [-1.8, 2.071, 16.836], [-3.606, -3.134, 16.827], [-2.702, -0.526, 17.256], [-6.305, 3.635, 17.257], [-0.9, 4.677, 17.286], [-6.006, 2.081, 14.504], [-0.601, 3.121, 14.504], [-2.402, -2.081, 14.504], [-6.907, -0.52, 14.504], [-1.502, 0.52, 14.504], [-5.105, 4.681, 14.504], [-4.204, 0.0, 14.504], [-7.808, 4.161, 14.504], [-2.402, 5.201, 14.504], [-8.709, 1.56, 14.541], [-3.303, 2.601, 14.541], [-5.105, -2.601, 14.541], [-3.003, 1.04, 12.142], [-6.607, 5.201, 12.142], [-8.408, 0.0, 12.142], [-3.904, -1.56, 12.142], [-7.508, 2.601, 12.142], [-2.102, 3.641, 12.142], [-3.003, 8.322, 12.142], [-4.805, 3.121, 12.142], [-6.607, -2.081, 12.142], [-5.706, 0.52, 12.15], [-7.508, -4.681, 12.15], [-3.904, 5.722, 12.15], [-1.802, 9.363, 9.781], [-3.604, 4.161, 9.781], [-5.406, -1.04, 9.781], [-2.703, 6.762, 9.781], [-4.505, 1.56, 9.781], [-6.306, -3.641, 9.781], [-7.207, 1.04, 9.781], [-1.802, 2.081, 9.781], [-3.604, -3.121, 9.781], [-2.703, -0.52, 9.742], [-6.306, 3.641, 9.742], [-0.901, 4.681, 9.742], [-6.006, 2.081, 7.454], [-0.601, 3.121, 7.454], [-2.402, -2.081, 7.454], [-6.907, -0.52, 7.454], [-1.502, 0.52, 7.454], [-5.105, 4.681, 7.454], [-4.204, 0.0, 7.454], [-6.006, -5.201, 7.454], [-2.402, 5.201, 7.454], [-1.502, 7.802, 7.0], [-3.303, 2.601, 7.0], [-5.105, -2.601, 7.0]]}, "structure_after_dft": {"cell_A": [[-1.802, 9.363, 0.0], [-7.207, -6.242, 0.0], [0.0, 0.0, 33.742]], "symbols": ["Zr", "Zr", "N", "N", "Cl", "Cl", "Zr", "Zr", "N", "N", "Cl", "Cl", "Zr", "Zr", "N", "N", "Cl", "Cl", "Zr", "Zr", "N", "N", "Cl", "Cl", "Zr", "Zr", "N", "N", "Cl", "Cl", "Zr", "Zr", "N", "N", "Cl", "Cl", "Zr", "Zr", "N", "N", "Cl", "Cl", "Pt", "Pt", "Pt", "Pt", "Pt", "Pt", "Pt", "Pt", "Pt", "Sn", "Sn", "Sn", "Pt", "Pt", "Pt", "Pt", "Pt", "Pt", "Pt", "Pt", "Pt", "Sn", "Sn", "Sn", "Pt", "Pt", "Pt", "Pt", "Pt", "Pt", "Pt", "Pt", "Pt", "Sn", "Sn", "Sn", "Pt", "Pt", "Pt", "Pt", "Pt", "Pt", "Pt", "Pt", "Pt", "Sn", "Sn", "Sn", "Pt", "Pt", "Pt", "Pt", "Pt", "Pt", "Pt", "Pt", "Pt", "Sn", "Sn", "Sn"], "positions_A": [[-7.992, 2.617, 24.903], [-6.19, 3.655, 22.278], [-7.991, 2.618, 22.734], [-6.19, 3.655, 24.448], [-7.991, 4.696, 26.707], [-7.998, 4.697, 20.472], [-9.793, 5.736, 24.902], [-7.986, 6.773, 22.283], [-9.792, 5.74, 22.733], [-7.989, 6.775, 24.449], [-9.794, 7.816, 26.705], [-9.794, 7.816, 20.472], [-6.188, 5.735, 24.903], [-4.385, 6.776, 22.279], [-6.188, 5.734, 22.734], [-4.386, 6.775, 24.448], [-6.189, 7.815, 26.706], [-6.189, 7.819, 20.484], [-7.993, 8.856, 24.902], [-6.19, 9.894, 22.279], [-7.997, 8.855, 22.733], [-6.192, 9.895, 24.448], [-7.992, 10.937, 26.707], [-7.991, 10.931, 20.471], [-2.586, 5.734, 24.902], [-0.786, 6.782, 22.283], [-2.583, 5.732, 22.734], [-0.786, 6.779, 24.449], [-2.586, 7.817, 26.706], [-2.589, 7.815, 20.485], [-4.388, 8.856, 24.903], [-2.588, 9.898, 22.28], [-4.388, 8.856, 22.738], [-2.587, 9.899, 24.448], [-4.389, 10.936, 26.706], [-4.384, 10.935, 20.483], [-6.192, 11.976, 24.903], [-4.393, 13.013, 22.282], [-6.193, 11.976, 22.734], [-4.39, 13.015, 24.449], [-6.19, 14.057, 26.707], [-6.186, 14.062, 20.471], [-0.003, -0.004, 16.896], [-3.605, 4.155, 16.899], [-5.411, -1.045, 16.896], [-2.697, 6.759, 16.896], [-4.498, 1.559, 16.895], [-6.301, -3.638, 16.897], [-7.211, 1.044, 16.898], [-1.802, 2.088, 16.896], [-3.606, -3.117, 16.896], [-2.702, -0.52, 17.176], [-6.306, 3.64, 17.178], [-0.901, 4.682, 17.204], [-6.006, 2.081, 14.527], [-0.601, 3.121, 14.527], [-2.402, -2.081, 14.527], [-6.907, -0.52, 14.527], [-1.502, 0.52, 14.527], [-5.105, 4.681, 14.527], [-4.204, 0.0, 14.527], [-7.808, 4.161, 14.527], [-2.402, 5.201, 14.527], [-8.709, 1.56, 14.617], [-3.303, 2.601, 14.617], [-5.105, -2.601, 14.617], [-3.003, 1.04, 12.169], [-6.607, 5.201, 12.169], [-8.408, 0.0, 12.169], [-3.904, -1.56, 12.169], [-7.508, 2.601, 12.169], [-2.102, 3.641, 12.169], [-3.003, 8.322, 12.169], [-4.805, 3.121, 12.169], [-6.607, -2.081, 12.169], [-5.706, 0.52, 12.169], [-7.508, -4.681, 12.169], [-3.904, 5.722, 12.169], [-1.802, 9.363, 9.812], [-3.604, 4.161, 9.812], [-5.406, -1.04, 9.812], [-2.703, 6.762, 9.812], [-4.505, 1.56, 9.812], [-6.306, -3.641, 9.812], [-7.207, 1.04, 9.812], [-1.802, 2.081, 9.812], [-3.604, -3.121, 9.812], [-2.703, -0.52, 9.73], [-6.306, 3.641, 9.73], [-0.901, 4.681, 9.73], [-6.006, 2.081, 7.453], [-0.601, 3.121, 7.453], [-2.402, -2.081, 7.453], [-6.907, -0.52, 7.453], [-1.502, 0.52, 7.453], [-5.105, 4.681, 7.453], [-4.204, 0.0, 7.453], [-6.006, -5.201, 7.453], [-2.402, 5.201, 7.453], [-1.502, 7.802, 7.116], [-3.303, 2.601, 7.116], [-5.105, -2.601, 7.116]]}}], "run_times": ["starting structure from the learned potential PET-MAD, 2 runs (90 to 102 atoms): 33 to 60 s each on 16 vCPUs (AMD EPYC).", "r²SCAN+rVV10 relaxation in our DFT code (90 atoms): 494 s on 16 vCPUs (AMD EPYC).", "r²SCAN+rVV10 single point in our DFT code, 2 runs (90 to 102 atoms): 171 to 396 s each on 60 vCPUs (AMD EPYC, Intel Xeon).", "r²SCAN+rVV10 single points on the whole and its two parts in our DFT code (90 atoms): 315 s on 16 vCPUs (AMD EPYC).", "r²SCAN+rVV10 relaxation in our DFT code (102 atoms): 507 s on 60 vCPUs (Intel Xeon).", "r²SCAN+rVV10 single points on the whole and its two parts in our DFT code (102 atoms): 253 s on 60 vCPUs (Intel Xeon)."]}